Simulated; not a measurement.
{"formula": "CoRh6Pt", "space_group": "P4/mmm", "property": "relaxed structure and formation energy", "method": {"name": "r²SCAN", "program": "dft", "known_error": "On magnetic metals in our tests, it missed measured formation enthalpies by 0.08 eV per atom and volumes by 2% on average. Its competing phases and elements may have used any of our builds. Put on one zero, their energies agreed within 0.13 meV per atom in nine of ten, but about one magnetic run in fifty ended in another state."}, "notes": ["A learned potential took the relaxation's first steps, and DFT finished it. No distortion of lower symmetry was looked for, except any that an order of spins or orbitals brings, so the crystal may be unstable against one.", "The values with spin–orbit coupling rest on a further run, with no atom moved and the spins started along c. All the others leave it out.", "The hull is built from a list of measured and predicted phases of these elements, in the same method. Most of those were relaxed by a learned potential and then loosely by DFT, which in a few left the potential's cell as it was.", "In our tests the cohesive energies of 22 transition metals missed by 0.4 eV per atom on average, and a compound carries its elements' errors in proportion.", "The states at the Fermi level are averaged over about 0.1 eV.", "A label such as Rh1 counts that element's sites, in the structure's order.", "The formation energy is relative to ferromagnetic fcc Co (lower in r²SCAN than its usual form), fcc Rh and fcc Pt.", "Our list of phases has no other structure of this formula, so none was compared.", "r²SCAN puts the magnetic metals Cr, Fe and Co too low in energy beside many of their compounds, so one that has been made can seem unstable, most of all where that element is among its competing phases. In our tests, the formation energies of CoSb, Co₂P, Zr₂Co, HfCo₂, FeGe, FeSi and Cr₃Si lay about 0.1 to 0.2 eV per atom above measured ones, but those of Pt's alloys with Cr or Fe (CrPt₃, FePt, FePt₃ and Fe₃Pt) lay about as far below.", "r²SCAN can give a metal moments that are too large, or that the real one lacks, and can choose the wrong order."], "structure": {"cell": {"a": 3.806, "c": 7.564}, "sites": [["Co", "1a", 0, 0, 0], ["Rh", "1c", 0.5, 0.5, 0], ["Rh", "1d", 0.5, 0.5, 0.5], ["Rh", "4i", 0, 0.5, 0.2422], ["Pt", "1b", 0, 0, 0.5]], "relaxed_in": "r²SCAN", "before_relaxation": {"source": "a calculated one from the Alexandria database", "space_group": "P4/mmm", "cell": {"a": 3.835, "c": 7.632}, "sites": [["Co", "1a", 0, 0, 0], ["Rh", "1c", 0.5, 0.5, 0], ["Rh", "1d", 0.5, 0.5, 0.5], ["Rh", "4i", 0, 0.5, 0.2423], ["Pt", "1b", 0, 0, 0.5]]}}, "values": {"formation_energy_eV_per_atom": -0.001, "energy_above_hull_meV_per_atom": 34, "cohesive_energy_eV_per_atom": 5.38, "band_gap_eV": 0.0, "states_at_fermi_level_per_eV_per_atom": 1.06, "unenhanced_sommerfeld_coefficient_mJ_per_K2_per_mol_of_atoms": 2.5, "density_g_per_cm3": 13.21, "volume_Å3_per_atom": 13.7, "magnetic_order": "antiferromagnetic", "kind_of_order_is_decided_in_this_method": true, "net_moment_μB_per_formula_unit": 0.0, "formation_energy_with_spin_orbit_eV_per_atom": -0.004, "band_gap_with_spin_orbit_eV": 0.0, "states_at_fermi_level_with_spin_orbit_per_eV_per_atom": 1.08, "dimensions_of_bonding": 3, "is_polar": false, "nearest_neighbours_Å": {"Co–Rh": 2.64, "Rh–Rh": 2.64, "Rh–Pt": 2.69}, "neighbours": {"Co": "12 Rh (8 at 2.64 and 4 at 2.69 Å) [cuboctahedron]", "Rh1": "8 Rh at 2.64 Å and 4 Co at 2.69 Å [cuboctahedron]", "Rh2": "4 Pt at 2.69 Å and 8 Rh at 2.72 Å [cuboctahedron]", "Rh3": "2 Co at 2.64 Å, 8 Rh (2 at 2.64, 4 at 2.69 and 2 at 2.72 Å) and 2 Pt at 2.72 Å [cuboctahedron]", "Pt": "12 Rh (4 at 2.69 and 8 at 2.72 Å) [cuboctahedron]"}, "shortest_distances_of_other_pairs_Å": {"Co–Pt": 3.78, "Co–Co": 3.81, "Pt–Pt": 3.81}, "lowest_mixture_of_other_formulas": [{"formula": "Rh", "share_of_atoms": 0.75}, {"formula": "CoPt2", "space_group": "I4/mmm", "share_of_atoms": 0.15, "formation_energy_eV_per_atom": -0.152, "structure_is_from": "Alexandria"}, {"formula": "Co3Pt", "space_group": "P6_3/mmc", "share_of_atoms": 0.1, "formation_energy_eV_per_atom": -0.117, "structure_is_from": "the Materials Project"}], "energy_above_that_mixture_meV_per_atom": 34}, "run_times": {"relaxation_and_ground_state": ["The learned potential PET-OMat, first guess at the structure, which DFT may not use (8 atoms): 8 s on 4 vCPUs (AMD EPYC).", "r²SCAN single point, 12 runs: from 10 s (8 atoms, 294 k-points, light settings) to 65 s (16 atoms, 150 k-points, spin-polarised, light settings) on 4 vCPUs (Intel Xeon), summing to 5.7 min.", "r²SCAN single point, 4 runs (spin-polarised): from 25 s (16 atoms, 192 k-points, light settings) to 40 s (32 atoms, 96 k-points, light settings) on 16 vCPUs, summing to 2.2 min.", "r²SCAN relaxation, 3 runs (spin-polarised): from 11 s (8 atoms, 384 k-points, 4 steps) to 33 s (16 atoms, 196 k-points, 5 steps) on 16 vCPUs, summing to 60 s.", "r²SCAN single point with band energies (16 atoms, 392 k-points, bands at 111 k-points, spin-polarised): 60 s on 16 vCPUs (Intel Xeon).", "r²SCAN single point with density of states (16 atoms, 98 k-points, 784-point k-mesh for the density of states, spin-polarised): 28 s on 16 vCPUs (Intel Xeon).", "r²SCAN+SOC single point with density of states (16 atoms, 98 k-points, 784-point k-mesh for the density of states): 99 s on 16 vCPUs (Intel Xeon).", "Together these used 2.1 vCPU-hours."]}}